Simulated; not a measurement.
{"series": "Wet etching by water, with 6 further water molecules: Si–OSiH₃, with OH or OSiH₃ on the centre", "what_changes": "the number of OSiH₃ groups on the centre", "about": "These values are gathered from the members' own records, and the series may have further members that aren't given here. A pair of members is compared in the methods that have both. The methods disagree on it if two put it in opposite orders, each by more than any stated margin, and it's otherwise too close to tell if one is within that margin. Signs are counted likewise. A percentage is null where the mean size is within the margin. Agreement between methods doesn't show that they're right.", "quantities": [{"quantity": "the free-energy barrier at 25 °C, in kJ/mol, as the largest rise from the separate reactants, their complex or an intermediate", "methods_and_checks": ["Each cluster is a free molecule, whose name gives the bond that breaks after a dash, or as atoms 1 and 2 of its SMILES, and one step's rate isn't a film's etch rate. The functionals' values are def2-TZVPD single points by PySCF 2.15.1, in SMD water unless another continuum is named, on B3LYP-D4's structures, which a learned potential proposed, and with B3LYP-D4's vibrations. Any CCSD(T) is Psi4 1.11's DLPNO, with MP2's correction to the basis limit and ωB97M-V's solvation. The separate reactants are the cluster alone, and the etchant with its waters, each at 1 mol/L but for water, which is pure. Every method's barrier is along the path whose top is the lowest found by ωB97M-V, though it may start from a minimum beside that path, and every method's highest free energy is on that same path, which needn't be the lowest by the other methods. These calculations missed their check against measurements. ωB97M-V's barriers are 13 kJ/mol (17%) off on average for molecules in water, and order 49 of 53 clearly different pairs rightly, but its differences are about as far off as the measured ones are large. Against films' etch rates it's 27 kJ/mol (30%) off for Si, Ge and their compounds, and 44 (54%) too low for metals' oxides. It orders only 24 of 35 clear pairs of films rightly, and wrongly makes nitride faster than silica in dilute HF, and Ge slower than Si in H₂O₂."], "members": [{"member": "Si(OH)₃–OSiH₃", "note": "Associative.", "ωB97M-V": 78.0, "PBE0-D3(BJ)": 72.2, "r²SCAN-D4": 67.3, "LC-ωPBE-D3(BJ)": 77.3, "ωB97M-V in C-PCM": 82.5}, {"member": "Si(OSiH₃)(OH)₂–OSiH₃", "note": "Associative.", "ωB97M-V": 76.8, "PBE0-D3(BJ)": 73.4, "r²SCAN-D4": 66.5, "LC-ωPBE-D3(BJ)": 74.3, "ωB97M-V in C-PCM": 81.6}], "agreement": {"margin": 4.0, "all methods": {"on_each_member's_sign": {"agree": 2, "disagree": 0}, "on_each_pair's_order": {"agree": 0, "disagree": 0, "too_close_to_tell": 1}}, "PBE0-D3(BJ) against ωB97M-V": {"on_each_member's_sign": {"agree": 2, "disagree": 0}, "on_each_pair's_order": {"agree": 0, "disagree": 0, "too_close_to_tell": 1}, "mean_difference": -4.6, "mean_absolute_difference_as_percent_of_the_mean_size": 5.9, "mean_absolute_difference_in_changes_between_members_as_percent_of_their_mean_size": null}, "r²SCAN-D4 against ωB97M-V": {"on_each_member's_sign": {"agree": 2, "disagree": 0}, "on_each_pair's_order": {"agree": 0, "disagree": 0, "too_close_to_tell": 1}, "mean_difference": -10.5, "mean_absolute_difference_as_percent_of_the_mean_size": 13.6, "mean_absolute_difference_in_changes_between_members_as_percent_of_their_mean_size": null}, "LC-ωPBE-D3(BJ) against ωB97M-V": {"on_each_member's_sign": {"agree": 2, "disagree": 0}, "on_each_pair's_order": {"agree": 0, "disagree": 0, "too_close_to_tell": 1}, "mean_difference": -1.6, "mean_absolute_difference_as_percent_of_the_mean_size": 2.1, "mean_absolute_difference_in_changes_between_members_as_percent_of_their_mean_size": null}, "ωB97M-V in C-PCM against ωB97M-V": {"on_each_member's_sign": {"agree": 2, "disagree": 0}, "on_each_pair's_order": {"agree": 0, "disagree": 0, "too_close_to_tell": 1}, "mean_difference": 4.65, "mean_absolute_difference_as_percent_of_the_mean_size": 6.0, "mean_absolute_difference_in_changes_between_members_as_percent_of_their_mean_size": null}}}, {"quantity": "the path's highest free energy above the separate reactants at 25 °C, in kJ/mol", "methods_and_checks": ["Each cluster is a free molecule, whose name gives the bond that breaks after a dash, or as atoms 1 and 2 of its SMILES, and one step's rate isn't a film's etch rate. The functionals' values are def2-TZVPD single points by PySCF 2.15.1, in SMD water unless another continuum is named, on B3LYP-D4's structures, which a learned potential proposed, and with B3LYP-D4's vibrations. Any CCSD(T) is Psi4 1.11's DLPNO, with MP2's correction to the basis limit and ωB97M-V's solvation. The separate reactants are the cluster alone, and the etchant with its waters, each at 1 mol/L but for water, which is pure. Every method's barrier is along the path whose top is the lowest found by ωB97M-V, though it may start from a minimum beside that path, and every method's highest free energy is on that same path, which needn't be the lowest by the other methods. These calculations missed their check against measurements. ωB97M-V's barriers are 13 kJ/mol (17%) off on average for molecules in water, and order 49 of 53 clearly different pairs rightly, but its differences are about as far off as the measured ones are large. Against films' etch rates it's 27 kJ/mol (30%) off for Si, Ge and their compounds, and 44 (54%) too low for metals' oxides. It orders only 24 of 35 clear pairs of films rightly, and wrongly makes nitride faster than silica in dilute HF, and Ge slower than Si in H₂O₂."], "members": [{"member": "Si(OH)₃–OSiH₃", "ωB97M-V": 78.0, "PBE0-D3(BJ)": 72.2, "r²SCAN-D4": 67.3, "LC-ωPBE-D3(BJ)": 77.3, "ωB97M-V in C-PCM": 82.5}, {"member": "Si(OSiH₃)(OH)₂–OSiH₃", "ωB97M-V": 76.8, "PBE0-D3(BJ)": 73.4, "r²SCAN-D4": 66.5, "LC-ωPBE-D3(BJ)": 74.3, "ωB97M-V in C-PCM": 81.6}], "agreement": {"margin": 4.0, "all methods": {"on_each_member's_sign": {"agree": 2, "disagree": 0}, "on_each_pair's_order": {"agree": 0, "disagree": 0, "too_close_to_tell": 1}}, "PBE0-D3(BJ) against ωB97M-V": {"on_each_member's_sign": {"agree": 2, "disagree": 0}, "on_each_pair's_order": {"agree": 0, "disagree": 0, "too_close_to_tell": 1}, "mean_difference": -4.6, "mean_absolute_difference_as_percent_of_the_mean_size": 5.9, "mean_absolute_difference_in_changes_between_members_as_percent_of_their_mean_size": null}, "r²SCAN-D4 against ωB97M-V": {"on_each_member's_sign": {"agree": 2, "disagree": 0}, "on_each_pair's_order": {"agree": 0, "disagree": 0, "too_close_to_tell": 1}, "mean_difference": -10.5, "mean_absolute_difference_as_percent_of_the_mean_size": 13.6, "mean_absolute_difference_in_changes_between_members_as_percent_of_their_mean_size": null}, "LC-ωPBE-D3(BJ) against ωB97M-V": {"on_each_member's_sign": {"agree": 2, "disagree": 0}, "on_each_pair's_order": {"agree": 0, "disagree": 0, "too_close_to_tell": 1}, "mean_difference": -1.6, "mean_absolute_difference_as_percent_of_the_mean_size": 2.1, "mean_absolute_difference_in_changes_between_members_as_percent_of_their_mean_size": null}, "ωB97M-V in C-PCM against ωB97M-V": {"on_each_member's_sign": {"agree": 2, "disagree": 0}, "on_each_pair's_order": {"agree": 0, "disagree": 0, "too_close_to_tell": 1}, "mean_difference": 4.65, "mean_absolute_difference_as_percent_of_the_mean_size": 6.0, "mean_absolute_difference_in_changes_between_members_as_percent_of_their_mean_size": null}}}, {"quantity": "the free energy of the whole reaction with the neutral reagent, between separate molecules with no explicit water at 25 °C, in kJ/mol", "methods_and_checks": ["Each cluster is a free molecule, whose name gives the bond that breaks after a dash, or as atoms 1 and 2 of its SMILES, and one step's rate isn't a film's etch rate. The functionals' values are def2-TZVPD single points by PySCF 2.15.1, in SMD water unless another continuum is named, on B3LYP-D4's structures, which a learned potential proposed, and with B3LYP-D4's vibrations. Any CCSD(T) is Psi4 1.11's DLPNO, with MP2's correction to the basis limit and ωB97M-V's solvation. The separate reactants are the cluster alone, and the etchant with its waters, each at 1 mol/L but for water, which is pure.", "Against eight measured equilibria, ωB97M-V's net reactions are 28 kJ/mol (109%) too favourable for the four in which HF replaces a borate's OH, and 6 (47%) off on average for the rest."], "members": [{"member": "Si(OH)₃–OSiH₃", "ωB97M-V": 4.7, "PBE0-D3(BJ)": 5.0, "r²SCAN-D4": 3.9, "LC-ωPBE-D3(BJ)": 6.6, "CCSD(T)": 7.1, "ωB97M-V in C-PCM": 5.4}, {"member": "Si(OSiH₃)(OH)₂–OSiH₃", "ωB97M-V": 6.2, "PBE0-D3(BJ)": 7.0, "r²SCAN-D4": 5.2, "LC-ωPBE-D3(BJ)": 8.9, "CCSD(T)": 8.4, "ωB97M-V in C-PCM": 6.6}], "agreement": {"margin": 4.0, "all methods": {"on_each_member's_sign": {"agree": 1, "disagree": 0, "too_close_to_tell": 1}, "on_each_pair's_order": {"agree": 0, "disagree": 0, "too_close_to_tell": 1}}, "PBE0-D3(BJ) against ωB97M-V": {"on_each_member's_sign": {"agree": 2, "disagree": 0}, "on_each_pair's_order": {"agree": 0, "disagree": 0, "too_close_to_tell": 1}, "mean_difference": 0.55, "mean_absolute_difference_as_percent_of_the_mean_size": 10.1, "mean_absolute_difference_in_changes_between_members_as_percent_of_their_mean_size": null}, "r²SCAN-D4 against ωB97M-V": {"on_each_member's_sign": {"agree": 1, "disagree": 0, "too_close_to_tell": 1}, "on_each_pair's_order": {"agree": 0, "disagree": 0, "too_close_to_tell": 1}, "mean_difference": -0.9, "mean_absolute_difference_as_percent_of_the_mean_size": 16.5, "mean_absolute_difference_in_changes_between_members_as_percent_of_their_mean_size": null}, "LC-ωPBE-D3(BJ) against ωB97M-V": {"on_each_member's_sign": {"agree": 2, "disagree": 0}, "on_each_pair's_order": {"agree": 0, "disagree": 0, "too_close_to_tell": 1}, "mean_difference": 2.3, "mean_absolute_difference_as_percent_of_the_mean_size": 42.2, "mean_absolute_difference_in_changes_between_members_as_percent_of_their_mean_size": null}, "CCSD(T) against ωB97M-V": {"on_each_member's_sign": {"agree": 2, "disagree": 0}, "on_each_pair's_order": {"agree": 0, "disagree": 0, "too_close_to_tell": 1}, "mean_difference": 2.3, "mean_absolute_difference_as_percent_of_the_mean_size": 42.2, "mean_absolute_difference_in_changes_between_members_as_percent_of_their_mean_size": null}, "ωB97M-V in C-PCM against ωB97M-V": {"on_each_member's_sign": {"agree": 2, "disagree": 0}, "on_each_pair's_order": {"agree": 0, "disagree": 0, "too_close_to_tell": 1}, "mean_difference": 0.55, "mean_absolute_difference_as_percent_of_the_mean_size": 10.1, "mean_absolute_difference_in_changes_between_members_as_percent_of_their_mean_size": null}}}]}